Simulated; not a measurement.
{"formula": "Cs2AgInCl6", "space_group": "Fm-3m", "property": "relaxed structure and ground state", "method": {"name": "optB88-vdW", "program": "VASP 6.6.1", "in_general": "The crystal is relaxed with density functional theory in VASP, a plane-wave PAW code, using optB88-vdW, a nonlocal van der Waals functional, with spin. DFT starts from a learned potential's guess (PET-MAD or PET-OMat) where that lies near the starting structure, and from the starting structure too where the guess goes far. A few collinear magnetic orders are tried wherever a moment survives, and the relaxation keeps the starting symmetry unless such an order lowers it. All this is at 0 K, for perfectly ordered crystals, without zero-point energy, spin–orbit coupling or a Hubbard U. VASP gives the energies, forces and stresses, and our own optimiser moves the atoms and the cell, with the stress corrected for the finite cutoff."}, "structure": {"cell": {"a": 10.507}, "sites": [["Cs", "8c", 0.25, 0.25, 0.25], ["Ag", "4a", 0, 0, 0], ["In", "4b", 0.5, 0.5, 0.5], ["Cl", "24e", 0.257, 0, 0]], "relaxed_in": "optB88-vdW", "starting_structure": "a measured one from the Crystallography Open Database", "before_relaxation": {"space_group": "Fm-3m", "cell": {"a": 10.469}, "sites": [["Cs", "8c", 0.25, 0.25, 0.25], ["Ag", "4a", 0, 0, 0], ["In", "4b", 0.5, 0.5, 0.5], ["Cl", "24e", 0.2602, 0, 0]]}}, "values": {"volume_Å3_per_atom": 29.0, "density_g_per_cm3": 4.01, "formation_energy_eV_per_atom": -1.642, "band_gap_eV": 0.89, "least_direct_gap_eV": 0.89, "magnetic_order": "none"}, "measured": ["Measured at 213 K: a = 10.469 Å (Tran et al., Materials Horizons, 2017; COD 1546186). The relaxed volume is 1.1% larger. In the measured cell, the relaxed fractional coordinates put every atom within 0.04 Å of its measured place."], "notes_on_the_results": {"notes": ["Relaxed Cs₂AgInCl₆: space group Fm-3m, 10 atoms in the primitive cell, 29.00 Å³ per atom, 4.01 g/cm³", "Neighbours: Cs has 12 Cl at 3.72 Å [CsCl₁₂ cuboctahedron]. Ag has 6 Cl at 2.70 Å [AgCl₆ octahedron]. In has 6 Cl at 2.55 Å [InCl₆ octahedron]. Cl has 1 In at 2.55 Å, 1 Ag at 2.70 Å (In–Cl–Ag 180°) and 4 Cs at 3.72 Å.", "Formation energy: −1.642 eV per atom, from bcc Cs (space group Im-3m), fcc Ag (space group Fm-3m), tetragonal In (space group I4/mmm) and Cl₂ molecules.", "Magnetism: no moments survive from a start with parallel spins.", "Band gap (optB88-vdW): 0.89 eV, direct, at Γ."]}, "run_times": {"this_calculation": ["VASP, optB88-vdW single point, 2 runs (10 atoms): 35 s (16 k-points, spin-polarised, light settings) and 58 s (4×4×4 k-mesh) on 16 vCPUs (AMD EPYC).", "The learned potential PET-OMat, finite-difference Hessian to precondition DFT's relaxation (10 atoms): 10 s on 4 vCPUs (Intel Xeon).", "VASP, optB88-vdW relaxation (10 atoms, 3×3×3 k-mesh, 3 steps): 1.7 min on 16 vCPUs (AMD EPYC).", "VASP, optB88-vdW single point with band energies (10 atoms, 4×4×4 k-mesh, bands at 34 k-points): 1.9 min on 16 vCPUs (AMD EPYC).", "Together these used 83 vCPU-minutes."]}}